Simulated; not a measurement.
{"formula": "SrVO3", "space_group": "P4/mbm", "property": "band gap and magnetic moments under pressure", "method": {"name": "r²SCAN+U (U = 1 eV on V), from cells of slightly less and more volume with the shape and atoms relaxed, at 0 K", "program": "dft", "known_error": "In our tests of r²SCAN on nine mostly stiff crystals without moments, the gap's dE/d ln V was on average 1.0 eV from the measured one and its dE/dP 7 meV per GPa, though a soft crystal's error per GPa can be many times that, and those tests say nothing of a magnet's slopes."}, "notes": ["The remaining notes are on the crystal's structure and ground state.", "r²SCAN+U can choose the wrong magnetic order, or give one to a crystal that really has none.", "A U can give moments to a compound with one d electron that really has none, as it does the metal SrVO₃, and VO₂, whose ions really pair."], "caution": "Some of these results are doubtful; see the notes after them.", "structure": {"cell": {"a": 5.406, "c": 3.936}, "sites": [["Sr", "2a", 0, 0, 0], ["V", "2c", 0, 0.5, 0.5], ["O", "2d", 0, 0.5, 0], ["O", "4h", 0.2407, 0.7407, 0.5]], "relaxed_in": "r²SCAN+U (U = 1 eV on V)", "starting_structure": "a calculated one from the Open Quantum Materials Database"}, "values": {"gap_slope_with_pressure_meV_per_GPa": null, "gap_slope_with_log_volume_eV": null, "least_direct_gap_slope_with_log_volume_eV": 4.15, "log_moment_slope_with_log_volume": 0.78, "hydrostatic_bulk_modulus_GPa": 178}, "ground_state": {"method": "r²SCAN+U", "program": "dft", "energy_above_hull_meV_per_atom": 0, "band_gap_eV": 0.17, "magnetic_order": "antiferromagnetic"}, "notes_on_the_results": {"notes": ["With 1% less and more volume (steps of 0.01 in ln V), and the shape and atoms relaxed, in the same magnetic order, the pressure changes by +1.81 and −1.74 GPa, which is a bulk modulus of 178 GPa. Each 1% of volume changes a by 0.31% and c by 0.39%.", "The r²SCAN+U gap changes by −46 meV when squeezed and by +41 meV when stretched. Those make no single slope, as the top of the valence bands moves to another k-point when squeezed. The squeezed side alone gives a dE/d ln V of 4.60 eV and the stretched side 4.06, and neither counts as a result.", "The least direct gap changes by −42 meV when squeezed and by +40 meV when stretched, so its dE/d ln V is 4.15 eV and its dE/dP is −23.4 meV per GPa.", "The integral of the spin density's size, which is 0.22 μB per atom, changes by −0.77% when squeezed and by +0.79% when stretched, so d ln m/d ln V is 0.78.", "The remaining notes are on the crystal's structure and ground state.", "The crystal's relaxation began in space group Pnma with 20 atoms in the primitive cell, and ended within 0.03 Å of the higher symmetry of space group P4/mbm."]}, "run_times": {"this_property": ["r²SCAN+U relaxation in a fixed cell, 5 runs (20 atoms, 245 k-points, spin-polarised): from 11 s (1 step) to 21 s (3 steps) on 16 vCPUs (AMD EPYC), summing to 73 s.", "r²SCAN+U single point with band energies, 3 runs (20 atoms, 245 k-points, bands at 79 k-points, spin-polarised): 18 to 26 s each on 16 vCPUs (AMD EPYC), summing to 67 s.", "Together these used 37 vCPU-minutes."]}}